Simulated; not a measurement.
{"formula": "Zr2NiZn6", "space_group": "P-3m1", "property": "orbital make-up of the electronic states", "method": {"name": "r²SCAN, with Löwdin's projections of the states", "program": "our DFT code", "known_error": "In our tests on 61 crystals, our DFT code and VASP agreed within 0.05 eV on a centre and 1 point on a share nine times in ten, but another choice of orbitals often changes a share by 10 to 60% of itself, and typically moves a centre by 0.1 eV, or by 0.3 for an early metal's d and 0.7 for a metal's p."}, "notes": ["Our DFT code projects the states on free atoms' orbitals, made orthogonal by Löwdin's method, and our own script averages over energy, so counts and shares are approximate.", "A shell's centre is the mean energy of the middle 80% of its filled states, over all its element's atoms, and its marks are the means around their 10% and 90% points. Its count includes its share of the bonds, so a formally empty shell has one too.", "In our tests against measurement (in arXiv:1505.05245 and arXiv:2007.11150), r²SCAN put the d states of Zn and Cd 1.6 to 3.2 eV too high.", "Energies are from the Fermi level, and states are counted down to −12 eV, or −17 for Zr 4d and Zn 3d. A shell may have gaps between its marks, so its centre is a mean and needn't be a level. Weight in a distant band can pull a mark far out, and the centre too.", "Densities of states are of both spins, and are converged to about 5%, except beside narrow peaks and in dips. Those at the Fermi level are averaged over about 0.1 eV, so beside a steep edge they take in its tail.", "The rest of the states lies in shells that aren't named, such as most elements' outer s, or in no orbital, as between the atoms. Most metals' empty p shells aren't projected on, so their neighbours' counts and shares take in part of that weight."], "structure": {"cell": {"a": 5.436, "c": 5.418}, "sites": [["Zr", "2d", "1/3", "2/3", 0.147], ["Ni", "1a", 0, 0, 0], ["Zn", "6i", 0.1756, 0.8244, 0.6782]], "relaxed_in": "r²SCAN", "starting_structure": "a calculated one from the Alexandria database"}, "values": {"filled_shells": {"Zr 4d": {"electrons_per_atom": 3.7, "centre_eV": -1.79, "lower_mark_eV": -5.7, "upper_mark_eV": -0.3}, "Ni 3d": {"electrons_per_atom": 9.0, "centre_eV": -1.93, "lower_mark_eV": -3.0, "upper_mark_eV": -0.9}, "Zn 3d": {"electrons_per_atom": 9.9, "centre_eV": -7.48, "lower_mark_eV": -8.0, "upper_mark_eV": -6.9}}, "states_at_the_fermi_level_per_eV_per_atom": 0.5, "mean_states_per_eV_per_atom_in_ranges_from_the_fermi_level": {"−1.5 to 0 eV": 0.6, "−0.3 to 0 eV": 0.53, "0 to 0.3 eV": 0.56, "0 to 1.5 eV": 0.44}, "shares_at_the_fermi_level_percent": {"Zr 4d": 50, "Ni 3d": 18, "Zn 3d": 2, "the rest": 30}, "states_at_the_fermi_level_per_eV_per_atom_of_its_element": {"Zr 4d": 1.14, "Ni 3d": 0.81, "Zn 3d": 0.013}}, "ground_state": {"method": "r²SCAN", "program": "our DFT code", "energy_above_hull_meV_per_atom": 58, "magnetic_order": "none"}, "notes_on_the_results": {"notes": ["Within 1.5 eV of the Fermi level the density of states, per eV and atom and averaged over about 0.1 eV, is highest (0.77) at −0.55 eV. It stays above half of that from −2.88 to +0.97 eV, which reaches beyond those 1.5 eV. Within 1.5 eV of the Fermi level it is lowest (0.20) at +1.30 eV."]}, "run_times": {"this_property": ["Our DFT code, r²SCAN single point with density of states (9 atoms, 448 k-points, 2,352-point k-mesh for the density of states): 15 s on 16 vCPUs (AMD EPYC)."]}}